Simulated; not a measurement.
{"formula": "CsCrP2S7", "space_group": "C2", "property": "dielectric response", "method": {"name": "r²SCAN finite displacements for the vibrations and the Born charges, by forces and Berry phases, and HSE06 perturbation theory for the electronic permittivity, at 0 K, in its magnetic order", "program": "dft", "known_error": "In our tests of this method on magnetic insulators in which HSE06 gave a value, most of them with a U, the electronic permittivity was typically 5% from the measured one (12 crystals, whose mean errors reached 10%), and the static one typically 7% (15, many measured at room temperature, whose mean errors reached 21%)."}, "notes": ["Perturbation theory here doesn't take r²SCAN with spin, so the electronic permittivity is HSE06's, on the same structure.", "The indices and the reflectance, at normal incidence, hold well below the gap and above the vibrations, and the polarisability is by Clausius and Mossotti's relation. A single permittivity is a mean over directions, and the single index and the reflectance follow from the mean electronic permittivity. The principal indices are listed lowest first, and the birefringence is their spread.", "Tensors have x along a and y in the plane of a and b, and a Born tensor is that of the atom at its site's listed position, with a row for each direction of the field. An element's sites are numbered in the structure's order.", "The listed frequencies are harmonic, at Γ and transverse, with each degenerate set given once. Stability away from Γ wasn't calculated.", "The static permittivity is for a cell that keeps its shape, so it leaves out any part from a piezoelectric strain.", "The remaining notes are on the crystal's structure and ground state.", "r²SCAN can choose the wrong magnetic order, or give one to a crystal that really has none."], "caution": "The crystal's structure or ground state is in some doubt; see the notes after the results.", "values": {"static_permittivity": 7.99, "electronic_permittivity": 4.39, "ionic_permittivity": 3.6, "refractive_index": 2.1, "principal_refractive_indices": [1.821, 2.157, 2.284], "birefringence": 0.463, "reflectance_below_the_gap": 0.125, "electronic_polarisability_Å3_per_formula_unit": 36.4, "static_permittivity_tensor": [[8.6, 0, 0.01], [0, 8.9, 0], [0.01, 0, 6.46]], "electronic_permittivity_tensor": [[5.22, 0, 0], [0, 4.65, 0], [0, 0, 3.32]], "born_charges_e": [{"site": "Cs", "mean": 1.43, "tensor": [[1.33, 0, -0.03], [0, 1.17, 0], [-0.02, 0, 1.78]]}, {"site": "Cr", "mean": 2.1, "tensor": [[2.93, 0, 0.18], [0, 2.56, 0], [-0.13, 0, 0.8]]}, {"site": "P", "mean": 2.8, "tensor": [[4.15, -0.16, -0.57], [-1.13, 3.07, 1.09], [-0.17, 0.23, 1.17]]}, {"site": "S1", "mean": -1.37, "tensor": [[-2.59, 0, -0.23], [0, -1.01, 0], [-0.12, 0, -0.52]]}, {"site": "S2", "mean": -1.35, "tensor": [[-1.19, 0.87, -0.03], [0.88, -2.3, -0.31], [-0.05, -0.22, -0.55]]}, {"site": "S3", "mean": -1.28, "tensor": [[-2.02, -0.52, 0.12], [-0.55, -0.96, -0.09], [0.05, -0.22, -0.86]]}, {"site": "S4", "mean": -1.25, "tensor": [[-1.78, -0.42, 0.52], [-0.67, -1.17, -0.07], [0.3, -0.07, -0.8]]}], "infrared_active_frequencies_cm-1": [29, 29, 61, 97, 104, 107, 122, 152, 157, 158, 187, 205, 207, 211, 235, 248, 262, 268, 289, 306, 309, 331, 391, 397, 458, 527, 577, 579, 590, 596], "permittivity_that_each_adds": [0.9, 0.87, 0.22, 0.09, 0.01, 0.03, 0.01, 0.01, 0.0, 0.0, 0.04, 0.0, 0.04, 0.0, 0.01, 0.04, 0.03, 0.18, 0.46, 0.06, 0.01, 0.03, 0.14, 0.0, 0.08, 0.02, 0.03, 0.05, 0.14, 0.09], "other_optical_frequencies_cm-1": [], "highest_polar_longitudinal_frequency_cm-1": 622}, "structure": {"cell": {"a": 8.635, "b": 9.656, "c": 6.95, "beta": 96.97}, "sites": [["Cs", "2a", 0, 0, 0], ["Cr", "2b", 0, 0.589, 0.5], ["P", "4c", 0.2007, 0.2411, 0.5715], ["S", "2b", 0, 0.1116, 0.5], ["S", "4c", 0.1419, 0.4149, 0.706], ["S", "4c", 0.1621, 0.618, 0.2425], ["S", "4c", 0.1805, 0.7591, 0.6606]], "relaxed_in": "r²SCAN", "starting_structure": "a measured one from the Crystallography Open Database"}, "ground_state": {"method": "r²SCAN", "program": "dft", "energy_above_hull_meV_per_atom": 0, "magnetic_order": "antiferromagnetic"}, "notes_on_the_results": {"notes": ["Of the 3.60 that the ions add to the mean permittivity, 0.90 comes from the vibration at 29 cm⁻¹ (kinetic energy 71% Cs and 19% S), 0.87 from that at 29 cm⁻¹ (54% S and 40% Cs) and 0.46 from that at 289 cm⁻¹ (53% Cr and 44% S). The polar vibrations' mean frequency, weighted by what each adds and taken over inverse squares, is 41 cm⁻¹.", "The lowest optical vibration's kinetic energy is 71% Cs and 19% S, and the highest one's 60% P and 38% S.", "For comparison, the crystal was relaxed again and calculated wholly in PBEsol, with a U of 2.8 eV on Cr. Its volume there is 3.4% smaller. Its gap on the k-mesh is then 1.81 eV. That gives a mean electronic permittivity of 5.28 and no firm static one, with the lowest vibration at 15 cm⁻¹. That relaxation, and any run in PBEsol with phonons or Berry phases, count in this record's times, but not in its values.", "The remaining notes are on the crystal's structure and ground state.", "Without a U, the gap in r²SCAN of a compound with moments on an open d shell can be several times too narrow."]}, "run_times": {"this_property": ["r²SCAN finite-difference Γ-point phonons with their ground state (22 atoms, 36 k-points, spin-polarised): 9.5 min on 16 vCPUs (Intel Xeon).", "r²SCAN single point with Berry-phase polarisation, 34 runs (22 atoms, 60 k-points, spin-polarised): 25 to 91 s each on 16 vCPUs, summing to 32 min.", "HSE06 single point (22 atoms, 12 k-points, spin-polarised): 60 s on 16 vCPUs (Intel Xeon).", "HSE06 DFPT permittivity and Born charges with their ground state (22 atoms, 12 k-points, further k-points of its own for the field's response, spin-polarised): 11 min on 32 vCPUs (Intel Xeon).", "PBEsol+U single point (22 atoms, 20 k-points, spin-polarised): 22 s on 4 vCPUs (AMD EPYC).", "PBEsol+U single point (22 atoms, 72 k-points, spin-polarised): 20 s on 16 vCPUs (AMD EPYC).", "PBEsol+U relaxation (22 atoms, 20 k-points, spin-polarised, 7 steps): 19 s on 16 vCPUs (AMD EPYC).", "PBEsol+U single point with band energies, 2 runs (22 atoms, 72 k-points, spin-polarised): 38 s (bands at 39 k-points) and 51 s (bands at 69 k-points) on 16 vCPUs (AMD EPYC).", "PBEsol+U DFPT Γ-point phonons, permittivity and Born charges with their ground state (22 atoms, 36 k-points, further k-points of its own for the field's response, spin-polarised): 4.0 min on 16 vCPUs (Intel Xeon).", "PBEsol+U DFPT Γ-point phonons with their ground state (22 atoms, 120 k-points, spin-polarised): 8.7 min on 16 vCPUs (Intel Xeon).", "Together these used 21 vCPU-hours."]}}